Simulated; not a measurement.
{"formula": "Mg2AgAu5", "space_group": "Pbam", "property": "electric field gradients and quadrupole couplings", "method": {"name": "r²SCAN", "program": "dft", "known_error": "These runs use's own PAW data, which differ from the ground state's."}, "notes": ["The gradients are for atoms at rest. Vzz is the tensor's principal value of largest size. A coupling is the size of eQVzz/h, for the isotope's tabulated quadrupole moment Q (Stone, IAEA, INDC(NDS)-0833, 2021). A site's number counts its element's sites in the structure's order.", "Spin–orbit coupling is left out, which can move the gradients at and beside Au. In our tests it moved some heavy elements' by next to nothing, and Bi's in Bi₂Se₃ by over half."], "caution": "Some of these results are doubtful; see the notes after them.", "values": {"sites": {"Mg": {"Vzz_1e21_V_per_m2": -0.13, "asymmetry": 0.09, "isotope": "25Mg", "quadrupole_coupling_size_MHz": 0.611, "highest_NQR_line_MHz": 0.183}, "Ag": {"Vzz_1e21_V_per_m2": -3.93, "asymmetry": 0.63}, "Au1": {"Vzz_1e21_V_per_m2": -8.55, "asymmetry": 0.67, "Vzz_axis": "at 53° to its shortest bond (to Ag)", "isotope": "197Au", "quadrupole_coupling_size_MHz": 113, "highest_NQR_line_MHz": 60.7}, "Au2": {"Vzz_1e21_V_per_m2": -8.53, "asymmetry": 0.5, "Vzz_axis": "along c", "isotope": "197Au", "quadrupole_coupling_size_MHz": 113, "highest_NQR_line_MHz": 58.7}, "Au3": {"Vzz_1e21_V_per_m2": -8.38, "asymmetry": 0.36, "Vzz_axis": "at 34° to its shortest bond (to Au)", "isotope": "197Au", "quadrupole_coupling_size_MHz": 111, "highest_NQR_line_MHz": 56.6}}}, "structure": {"cell": {"a": 5.767, "b": 11.565, "c": 4.152}, "sites": [["Mg", "4g", 0.2379, 0.3709, 0], ["Ag", "2b", 0, 0, 0.5], ["Au", "2d", 0, 0.5, 0.5], ["Au", "4g", 0.2388, 0.1208, 0], ["Au", "4h", 0.0084, 0.7507, 0.5]], "relaxed_in": "r²SCAN", "starting_structure": "a calculated one from the Alexandria database"}, "ground_state": {"method": "r²SCAN", "program": "dft", "energy_above_hull_meV_per_atom": 16, "magnetic_order": "none"}, "notes_on_the_results": {"notes": ["At Au2, a coarser mesh of k-points changes the gradient by 6%.", "By Löwdin's projections in the DFT code, Au1's d orbitals hold 9.80 electrons, and dxy + dx²−y² − (dxz + dyz)/2 − dz² is +0.02, with z along the axis of Vzz; Au2's d orbitals hold 9.80 electrons, and dxy + dx²−y² − (dxz + dyz)/2 − dz² is +0.02, with z along the axis of Vzz; Au3's d orbitals hold 9.79 electrons, and dxy + dx²−y² − (dxz + dyz)/2 − dz² is +0.02, with z along the axis of Vzz. These counts move charge from anions to cations, so they compare only between sites with like neighbours, and to about 0.03 electron. A positive imbalance makes Vzz more positive, but uneven p orbitals, which aren't counted, often outweigh it.", "The gradient at Au1, Au2 and Au3 is less sure than the known error says. Those of linear gold(I) were 11 to 38% too small, and those of square-planar gold(III) up to 1.9 mm/s off, most of all where the measured one is near zero.", "At Mg and Ag, a coarser mesh of k-points may change the gradient by up to a quarter, or by 0.04 × 10²¹ V/m² where it is small."]}, "run_times": {"this_property": ["r²SCAN single point with electric field gradients (16 atoms, 640 k-points): 3.2 min on 4 vCPUs (Intel Xeon).", "r²SCAN single point with electric field gradients on a coarser k-mesh as a check (16 atoms, 324 k-points): 2.0 min on 4 vCPUs (Intel Xeon).", "r²SCAN single point (16 atoms, 288 k-points): 24 s on 16 vCPUs (AMD EPYC).", "Together these used 27 vCPU-minutes."]}}